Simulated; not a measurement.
{"formula": "LiCl·H2O", "space_group": "Cmcm", "property": "point defect", "of": {"defect": "Cl vacancy"}, "method": {"name": "HSE06 supercell at one k-point, with the atoms held where r²SCAN left them after a search in PBEsol, and corrected for its size", "program": "VASP 6.6.1, with our DFT code for the band gap and the permittivities, and pydefect 0.10.1 for the correction", "known_error": "Seven anion vacancies' levels were 0.5 eV from measured ones on average."}, "notes": ["Charges from +1 to −1 were calculated, in a supercell of 80 atoms whose images lie 10.7 Å apart. There, at one mean-value k-point, away from Γ, VASP relaxed eight defect structures with PBEsol, and then, with r²SCAN, the best at each charge that the defect held. A relaxation stops, often at its first step in the second functional, once it is predicted to gain under 4 meV more in the first or 8 meV in the second, and that gain is counted. One that runs out of steps may have up to 50 meV left. The size correction (after Kumagai and Oba) uses a static permittivity of 8.6 to 9.5 by axis.", "Only the nearest neighbours are listed, so longer bonds may be left out.", "The remaining notes are on the crystal's structure and ground state.", "The gap in r²SCAN is typically 20 to 30% too narrow, by our tests."], "caution": "Some of these results are doubtful; see the notes after them.", "structure": {"cell": {"a": 7.592, "b": 7.681, "c": 7.591}, "sites": [["Li", "4a", 0, 0, 0], ["Li", "4c", 0, 0.3197, 0.25], ["O", "8f", 0, 0.2652, 0.507], ["H", "16h", 0.1004, 0.3147, 0.5705], ["Cl", "8g", 0.2389, 0.0248, 0.25]], "relaxed_in": "r²SCAN", "starting_structure": "a measured one from the Crystallography Open Database"}, "values": {"host_band_gap_eV": 6.94, "stable_charges": [1, -1], "transition_levels": [{"charges": "+1/-1", "above_valence_band_eV": 4.53, "below_conduction_band_eV": 2.41}]}, "ground_state": {"method": "r²SCAN", "program": "our DFT code", "energy_above_hull_meV_per_atom": 0, "magnetic_order": "none"}, "notes_on_the_results": {"notes": ["VASP then ran HSE06 on three of the defect's structures and on the perfect cell, with the atoms held. Those are the states that were stable in r²SCAN or might become so, and the hybrid hasn't tested any other charge. The valence-band top is the perfect cell's highest level, moved by r²SCAN's step from its k-point to the true top, and the gap of 6.9 eV is HSE06's by our DFT code.", "As the Fermi level rises through the gap, the defect's charge goes from +1 to −1. (+1/−1) lies 4.53 eV above the valence-band top and 2.41 eV below the conduction-band bottom. It takes more than one electron at once (negative U), and there the charge 0 lies 1.05 eV higher.", "Counting from the valence-band top, the study from r²SCAN's energies, in the same gap, has (+1/−1) at 4.43 eV.", "At a charge of +1, its 2 nearest H (at first 2.21 Å away) move about 0.15 Å outwards, and its 3 nearest Li (at first 2.53 to 2.63 Å away) move about 0.35 Å outwards. At a charge of −1, one H atom nearby moves 2.6 Å, into the empty site, and then has 1 H at 1.25 Å and 1 Li at 1.93 Å, while 2 other H atoms move 1.5 to 1.7 Å towards the site.", "HSE06 often makes so wide a gap too narrow, by a few tenths of an eV or, in the widest, by over 2 eV, so levels may lie further from one edge or both than is given, and one just inside the true gap may be missed."]}, "run_times": {"this_property": ["Our DFT code, r²SCAN single point (20 atoms, 36 k-points): 7 s on 4 vCPUs (AMD EPYC).", "Our DFT code, HSE06 single point with band energies (20 atoms, 32 k-points, bands at 1 k-point): 22 s on 16 vCPUs (AMD EPYC).", "Our DFT code, r²SCAN single point with band energies (20 atoms, 108 k-points, bands at 4 k-points): 10 s on 4 vCPUs (AMD EPYC).", "Our DFT code, r²SCAN DFPT Γ-point phonons, permittivity and Born charges with their ground state (20 atoms, 36 k-points, further k-points of its own for the field's response): 22 s on 16 vCPUs (AMD EPYC).", "pydefect, finite-size charge corrections, 9 runs: 2 to 3 s each on 4 vCPUs, summing to 19 s.", "Its runs, timed or not, include those on the perfect crystal, and the semilocal search for the defect's structures."]}}